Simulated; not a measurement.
{"formula": "Co4RhAl5", "space_group": "P4/mmm", "property": "relaxed structure and formation energy", "method": {"name": "r²SCAN", "program": "dft", "known_error": "On magnetic metals in our tests, it missed measured formation enthalpies by 0.08 eV per atom and volumes by 2% on average. Its competing phases and elements may have used any of our builds. Put on one zero, their energies agreed within 0.13 meV per atom in nine of ten, but about one magnetic run in fifty ended in another state."}, "notes": ["A learned potential took the relaxation's first steps, and DFT finished it. No distortion of lower symmetry was looked for, except any that an order of spins or orbitals brings, so the crystal may be unstable against one.", "The hull is built from a list of measured and predicted phases of these elements, in the same method. Most of those were relaxed by a learned potential and then loosely by DFT, which in a few left the potential's cell as it was.", "In our tests the cohesive energies of 22 transition metals missed by 0.4 eV per atom on average, and a compound carries its elements' errors in proportion.", "The states at the Fermi level are averaged over about 0.1 eV.", "A label such as Co1 counts that element's sites, in the structure's order.", "The formation energy is relative to ferromagnetic fcc Co (lower in r²SCAN than its usual form), fcc Rh and fcc Al.", "Our list of phases has no other structure of this formula, so none was compared.", "r²SCAN puts the magnetic metals Cr, Fe and Co too low in energy beside many of their compounds, so one that has been made can seem unstable, most of all where that element is among its competing phases. In our tests, the formation energies of CoSb, Co₂P, Zr₂Co, HfCo₂, FeGe, FeSi and Cr₃Si lay about 0.1 to 0.2 eV per atom above measured ones, but those of Pt's alloys with Cr or Fe (CrPt₃, FePt, FePt₃ and Fe₃Pt) lay about as far below.", "r²SCAN can give a metal moments that are too large, or that the real one lacks, and can choose the wrong order."], "values": {"formation_energy_eV_per_atom": -0.656, "energy_above_hull_meV_per_atom": 8, "cohesive_energy_eV_per_atom": 4.89, "band_gap_eV": 0.0, "states_at_fermi_level_per_eV_per_atom": 0.24, "unenhanced_sommerfeld_coefficient_mJ_per_K2_per_mol_of_atoms": 0.57, "density_g_per_cm3": 6.69, "volume_Å3_per_atom": 11.76, "magnetic_order": "antiferromagnetic", "kind_of_order_is_decided_in_this_method": true, "net_moment_μB_per_formula_unit": 0.0, "dimensions_of_bonding": 3, "is_polar": false, "nearest_neighbours_Å": {"Co–Al": 2.46, "Rh–Al": 2.56}, "neighbours": {"Co1": "8 Al (4 at 2.46 and 4 at 2.47 Å), 5 Co (1 at 2.78 and 4 at 2.88 Å) and 1 Rh at 2.92 Å", "Co2": "8 Al (4 at 2.46 and 4 at 2.47 Å) and 6 Co (2 at 2.78 and 4 at 2.88 Å)", "Rh": "8 Al at 2.56 Å, 4 Rh at 2.88 Å and 2 Co at 2.92 Å", "Al1": "8 Co at 2.47 Å and 6 Al (2 at 2.78 and 4 at 2.88 Å)", "Al2": "4 Co at 2.46 Å, 4 Rh at 2.56 Å and 5 Al (1 at 2.77 and 4 at 2.88 Å)", "Al3": "8 Co (4 at 2.46 and 4 at 2.47 Å) and 6 Al (1 at 2.77, 1 at 2.78 and 4 at 2.88 Å)"}, "lowest_mixture_of_other_formulas": [{"formula": "CoAl", "space_group": "Pm-3m", "share_of_atoms": 0.8, "formation_energy_eV_per_atom": -0.537, "structure_is_from": "the Materials Project"}, {"formula": "RhAl", "space_group": "Pm-3m", "share_of_atoms": 0.2, "formation_energy_eV_per_atom": -1.167, "structure_is_from": "the Materials Project"}], "energy_above_that_mixture_meV_per_atom": 8}, "structure": {"cell": {"a": 2.88, "c": 14.176}, "sites": [["Co", "2g", 0, 0, 0.2057], ["Co", "2g", 0, 0, 0.4018], ["Rh", "1a", 0, 0, 0], ["Al", "1d", 0.5, 0.5, 0.5], ["Al", "2h", 0.5, 0.5, 0.109], ["Al", "2h", 0.5, 0.5, 0.3041]], "relaxed_in": "r²SCAN", "before_relaxation": {"source": "a calculated one from the Alexandria database", "space_group": "P4/mmm", "cell": {"a": 2.891, "c": 14.37}, "sites": [["Co", "2g", 0, 0, 0.2057], ["Co", "2g", 0, 0, 0.4019], ["Rh", "1a", 0, 0, 0], ["Al", "1d", 0.5, 0.5, 0.5], ["Al", "2h", 0.5, 0.5, 0.109], ["Al", "2h", 0.5, 0.5, 0.3042]]}}, "notes_on_the_results": {"notes": ["The relaxed crystal is itself among the listed phases, one from Alexandria.", "Its electrons could fill whole bands, but these overlap the next by at least 1.31 eV."]}, "run_times": {"relaxation_and_ground_state": ["The learned potential PET-OMat, first guess at the structure, which DFT may not use (10 atoms): 9 s on 4 vCPUs (Intel Xeon).", "r²SCAN single point (10 atoms, 72 k-points, spin-polarised): 81 s on 4 vCPUs (AMD EPYC).", "r²SCAN single point, 2 runs (20 atoms, 200 k-points, spin-polarised, light settings): 14 to 22 s each on 16 vCPUs (AMD EPYC).", "r²SCAN relaxation, 10 runs (spin-polarised): from 11 s (10 atoms, 324 k-points, 5 steps) to 31 s (20 atoms, 392 k-points, 4 steps) on 16 vCPUs (AMD EPYC), summing to 3.6 min.", "r²SCAN single point, 9 runs (10 atoms): from 10 s (392 k-points, light settings) to 28 s (392 k-points, spin-polarised, light settings) on 4 vCPUs (AMD EPYC), summing to 2.8 min.", "r²SCAN single point, 23 runs (spin-polarised): from 11 s to 38 s (both of those: 20 atoms, 196 k-points, light settings) on 16 vCPUs (AMD EPYC), summing to 6.3 min.", "r²SCAN single point with band energies (20 atoms, 392 k-points, bands at 126 k-points, spin-polarised): 35 s on 16 vCPUs (AMD EPYC).", "Together these used 3.2 vCPU-hours."]}}